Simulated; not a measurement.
{"formula": "La7ScAl8O24", "space_group": "Pm-3m", "property": "spin–orbit splittings at the band edges", "method": {"name": "r²SCAN with spin–orbit coupling", "program": "dft", "known_error": "In our tests on 11 semiconductors with no atom heavier than tellurium, r²SCAN's split-off energies were typically 5% under the measured ones (in Carrier and Wei, arXiv:cond-mat/0403409), while its gaps are usually too narrow, and its spin splittings have had only one test against measurement (Sakano et al., arXiv:1205.3005)."}, "notes": ["The bands, and so the gap, were made self-consistent with spin–orbit coupling, with no atom moved.", "The crystal has an inversion, which with time reversal keeps every level twofold, so no band's spins are split.", "But for a few atoms, the crystal's cell is nearly 8 copies of a smaller one. The smaller cell's bands and phonon branches are folded into this one's zone, so a gap may be direct, or a state or mode lie at Γ, only by that folding.", "The remaining notes are on the crystal's structure and ground state.", "The gap in r²SCAN is typically 20 to 30% too narrow, by our tests."], "structure": {"cell": {"a": 7.533}, "sites": [["La", "1a", 0, 0, 0], ["La", "3c", 0, 0.5, 0.5], ["La", "3d", 0.5, 0, 0], ["Sc", "1b", 0.5, 0.5, 0.5], ["Al", "8g", 0.2524, 0.2524, 0.2524], ["O", "12i", 0, 0.2511, 0.2511], ["O", "12j", 0.5, 0.2544, 0.2544]], "relaxed_in": "r²SCAN", "starting_structure": "a calculated one from the Materials Project"}, "values": {"r²SCAN_gap_without_the_coupling_eV": 3.06, "r²SCAN_gap_with_the_coupling_eV": 3.05, "valence_top_at": "Γ", "conduction_bottom_at": "Γ", "valence_spin_splitting_meV": 0, "valence_spin_splitting_coefficient_α_eV_Å": 0, "conduction_spin_splitting_meV": 0, "conduction_spin_splitting_coefficient_α_eV_Å": 0}, "ground_state": {"method": "r²SCAN", "program": "dft", "energy_above_hull_meV_per_atom": 65, "magnetic_order": "none"}, "notes_on_the_results": {"notes": ["Without the coupling, the valence edge at Γ is a threefold level. With it, the second pair of levels there lies under 1 meV lower than the first, and the third 19 meV lower. The closest fit to one threefold level has a split-off energy of 19 meV. That doesn't count as a value, since without the coupling another level lies only 62 meV beyond it, and may be among those pairs.", "Without the coupling, the conduction edge isn't a threefold level that lies clear of the other bands, so it gets no split-off energy."]}, "run_times": {"this_property": ["r²SCAN+SOC single point with band energies (40 atoms, 3×3×3 k-mesh, with a search for the band edges over many further k-points): 24 s on 16 vCPUs (AMD EPYC)."]}}